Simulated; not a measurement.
{"material": "A free film of body-centred tetragonal (P4₂/mnm) ZnO with (100) faces, 6 layers of cations thick, in a 2×1 cell, at its crystal's own lattice, with 4 × (H2O taken up) on each face of the cell", "series": ["A free film of a compound in the phase body-centred tetragonal (P4₂/mnm) with (100) faces, 6 layers of cations thick, in a 2×1 cell, at its crystal's own lattice, with 4 × (H2O taken up) on each face of the cell. What changes is the compound.", "A free film of body-centred tetragonal (P4₂/mnm) ZnO with (100) faces, 6 layers of cations thick, in a 2×1 cell, at its crystal's own lattice, with n × (H2O taken up) on each face of the cell. What changes is the number n.", "A free film of body-centred tetragonal (P4₂/mnm) ZnO with (100) faces, 6 layers of cations thick, in a 2×1 cell, at its crystal's own lattice, with both faces ended alike. What changes is the ending."], "method": "Plane-wave PAW DFT in VASP 6.6.1, with static nuclei and a 600 eV cutoff, on a neutral periodic film of Zn24O32H16 with 14 Å of vacuum and a dipole correction. It was cut from the crystal's r²SCAN+rVV10 structure (indexed on a cell of 5.492, 5.492 and 3.254 Å at 90.0°, 90.0° and 90.0°), with a face of 6.509 × 5.492 Å at 90.0°. Energies are on a 3×2 k-mesh that is shifted off Γ. Levels are on a 3×4 one with Γ, which can miss a band's edge, and so are HSE06's energies, as differences from r²SCAN+rVV10's. One-shot HSE06 is HSE06's energy and levels on r²SCAN+rVV10's orbitals, without self-consistency. There is no vibrational energy, substrate or electrode. The learned potential PET-MAD, with an electrostatic term of ours, relaxed 986 arrangements of a face on 2 cuts of the crystal, with the inside held, and then 64 whole films. With its steps, r²SCAN+rVV10 relaxed 4 structures, and this is the lowest that keeps the phase. The others ended +0.03, +0.05 and +0.07 eV from it. No larger cell was searched, and no other phase unless the film fell into it. Its cations were cut only as they can be in the face's smallest cell. Every atom was free, with no symmetry. The other functionals' values are single points on that structure and on its crystal's. By our own marks, a film keeps its phase if at most a twentieth of its middle layers' bonds break, as few are new, and as vectors they lie within 0.35 Å of the crystal's on average. A bond that moves by over 1.2 Å counts as broken.", "known_errors": ["r²SCAN+rVV10's adsorption energies of water, with no vibrations, against 10 heats measured on oxides' powders: 39% off on average (our mark is 25%), and 10 are too large in size; the changes between them are 59% off (mark 50%), and 26 of 33 go the right way. This missed our marks.", "r²SCAN+rVV10's adsorption energies of water and ammonia, with no vibrations, against 6 from thermal desorption off single faces of TiO2 and MgO: 24% off on average (our mark is 25%), and 5 are too large in size; the changes between them are 40% off (mark 50%), and 6 of 6 go the right way. This met our marks.", "r²SCAN+rVV10's surface energies with water, against 7 measured on powders: 62% off on average (our mark is 25%), and 0 are too large in size; the changes between them are 92% off (mark 50%), and 13 of 17 go the right way. This missed our marks.", "The crystals' ionisation energies in HSE06, one-shot or self-consistent, against 9 from photoemission on oxides and GaN: 7% off on average (our mark is 10%), and 3 are too large in size; the changes between them are 71% off (mark 50%), and 24 of 27 go the right way. This missed our marks.", "A search with twice the effort, from another seed, found a lower form, by over 0.02 J/m², in 3 of 34 films with an ending or moved ions that keep their phase. The largest gain was 0.09 J/m², or 8% of their mean surface energy.", "The records give the forms so found, but a film with no such start may have missed as much.", "With hydrogen on the faces, the levels depend on which of several nearly tied arrangements is lowest. In 33 of our first 94 watered films with several forms, those within 0.1 eV of each other differed by over 0.5 eV in the vacuum's step, and by up to 1.9 eV, or 30% of an ionisation energy.", "In PBEsol, Quantum ESPRESSO's energies for each area differ from VASP's by 1.1% on average, in 82 of our bare films.", "On average over the 27 of our bare ZnO films that had both, one-shot HSE06 differs from self-consistent HSE06 by 0.4% in the energy for each area, +0.32 eV (+5.0%) in the ionisation energy and +0.09 eV (+3.4%) in the gap."], "doubts": ["Some of these results are doubtful; see the notes after them."], "thickness_at_the_crystal's_density_nm": 1.65, "r²SCAN+rVV10_phase": "Of the 48 bonds that its middle has as cut, it has broken 0, and it has made 0 new. As vectors they lie 0.03 Å from the crystal's. The coordination there is 4.0. So it keeps its phase.", "energies": {"about": "The film's energy over that of its crystal and the gases, for the area of its two faces, so it's their mean. The cell takes up 8 H2O, as free molecules at 0 K.", "surface_energy_J_per_m2": {"r²SCAN+rVV10": -0.929, "r²SCAN": -0.891, "PBEsol": -1.063, "LDA": -1.529, "one-shot HSE06": -0.777}, "the_compound's_usual_phase": "wurtzite (P6₃mc)", "the_film's_energy_over_that_phase's_crystal_and_the_gases_meV_per_cation": {"r²SCAN+rVV10": -96.1, "r²SCAN": -100.3, "PBEsol": -135.6, "LDA": -211.3, "one-shot HSE06": -93.7}, "its_own_crystal's_part_of_that_meV_per_cation": {"r²SCAN+rVV10": 76.7, "r²SCAN": 65.5, "PBEsol": 61.9, "LDA": 73.0, "one-shot HSE06": 50.7}, "coverage": "11.19 × (H2O taken up) per nm²", "energy_of_the_change_from_the_bare_film_eV": {"for": "each (H2O taken up)", "r²SCAN+rVV10": -1.033, "r²SCAN": -0.926, "PBEsol": -0.969, "LDA": -1.288, "one-shot HSE06": -0.807, "methods_agree_on_the_sign": "yes"}}, "r²SCAN+rVV10_stress": {"about": "The film's stress beyond its crystal's, as the mean of its two faces. It's positive where a face would shrink, and x is along the cell's first axis.", "surface_stress_N_per_m": {"xx": 0.64, "yy": 0.78, "xy": 0.0}}, "levels_eV": {"the_top's_vacuum_over_the_bottom's": {"r²SCAN+rVV10": 0.0, "r²SCAN": 0.0, "PBEsol": 0.0, "LDA": 0.0}, "about_the_edges": "Against the vacuum beside each face. The film's own edges are its last filled and first empty levels, wherever in the film they lie. The crystal's edges are those of the bulk, placed by the mean potential at the middle layers' cations, so they leave out surface states and confinement.", "the_film's_own_edges": {"r²SCAN+rVV10": {"top": {"ionisation_energy": 5.91, "electron_affinity": 4.39}, "bottom": {"ionisation_energy": 5.9, "electron_affinity": 4.38}, "gap": 1.52}, "one-shot HSE06": {"top": {"ionisation_energy": 7.0, "electron_affinity": 4.07}, "bottom": {"ionisation_energy": 6.99, "electron_affinity": 4.06}, "gap": 2.93}}, "the_crystal's_edges": {"r²SCAN+rVV10": {"top": {"ionisation_energy": 5.85, "electron_affinity": 4.69}, "bottom": {"ionisation_energy": 5.84, "electron_affinity": 4.68}, "gap": 1.16}, "one-shot HSE06": {"top": {"ionisation_energy": 6.94, "electron_affinity": 4.34}, "bottom": {"ionisation_energy": 6.93, "electron_affinity": 4.33}, "gap": 2.6}}, "change_in_the_crystal's_ionisation_energy_from_the_bare_film_as_the_faces'_mean": {"r²SCAN+rVV10": -0.23, "one-shot HSE06": -0.23, "methods_agree_on_the_sign": "yes"}}, "r²SCAN+rVV10_structure": {"about": "Coordinations are Hoppe's effective ones, with their weighted bond lengths. An anion's charge is Bader's, with its hydrogens'. A face's anions are those down to 1.2 Å under its outer layer of cations.", "space_group_within_0.05_A": "P2_1", "its_cut_leaves_two_like_faces": true, "the_crystal": {"coordination": 4.0, "bond_A": 1.966, "bader_charge_e": 1.27, "anions": ["8 O on 4 cations at 1.97 Å, -1.27 e"]}, "layers_of_cations_from_the_top": {"coordination": [3.9, 4.0, 4.0, 4.0, 4.0, 3.9], "bond_A": [1.968, 1.968, 1.967, 1.967, 1.968, 1.968], "bader_charge_e": [1.28, 1.27, 1.27, 1.27, 1.27, 1.28]}, "spacings_between_them_A": [2.767, 2.751, 2.75, 2.751, 2.768], "their_changes_from_the_crystal's_percent": [0.8, 0.2, 0.1, 0.2, 0.8], "each_face's_anions_and_any_foreign_ones_inside": {"top": ["1 O on 3 cations at 1.92 Å, -1.27 e", "2 O on 4 cations at 1.98 Å, -1.27 e", "1 OH on 1 cation at 1.94 Å, -0.66 e", "1 OH on 3 cations at 2.01 Å, -0.65 e", "2 OH2 on 0 cations, -0.01 e", "1 OH2 on 1 cation at 2.03 Å, +0.01 e"], "bottom": ["1 O on 3 cations at 1.92 Å, -1.27 e", "2 O on 4 cations at 1.98 Å, -1.27 e", "1 OH on 1 cation at 1.94 Å, -0.67 e", "1 OH on 3 cations at 2.01 Å, -0.65 e", "2 OH2 on 0 cations, -0.01 e", "1 OH2 on 1 cation at 2.03 Å, +0.01 e"]}, "cell_A": [[6.509, 0.0, 0.0], [0.0, 5.492, 0.0], [0.0, 0.0, 34.4]], "fractional_positions": {"H": "0.2366 0.1483 0.7962; 0.5592 0.2980 0.7844; 0.7597 0.9072 0.7840; 0.7434 0.4821 0.7812; 0.2316 0.5882 0.7782; 0.0367 0.7601 0.7716; 0.2695 0.2317 0.7532; 0.7422 0.2266 0.7372; 0.2422 0.7763 0.2627; 0.7696 0.7722 0.2468; 0.5368 0.2450 0.2284; 0.7320 0.4164 0.2218; 0.2432 0.5229 0.2186; 0.2599 0.0979 0.2158; 0.0593 0.7074 0.2154; 0.7367 0.8572 0.2038", "O": "0.2927 0.2813 0.7813; 0.7090 0.3052 0.7807; 0.1950 0.7536 0.7696; 0.8049 0.7675 0.7693; 0.2503 0.1692 0.7091; 0.7501 0.1758 0.7088; 0.5005 0.6784 0.6909; 0.9987 0.6782 0.6889; 0.5015 0.3232 0.6298; 0.0006 0.3206 0.6296; 0.2520 0.8209 0.6098; 0.7495 0.8220 0.6097; 0.2520 0.1784 0.5500; 0.7513 0.1786 0.5499; 0.0016 0.6788 0.5300; 0.5014 0.6784 0.5296; 0.0016 0.3195 0.4704; 0.5017 0.3192 0.4700; 0.2514 0.8194 0.4501; 0.7521 0.8196 0.4499; 0.2498 0.1775 0.3903; 0.7523 0.1788 0.3902; 0.5009 0.6794 0.3703; 0.0018 0.6768 0.3701; 0.4989 0.3231 0.3111; 0.0007 0.3229 0.3091; 0.2502 0.8260 0.2912; 0.7504 0.8326 0.2909; 0.3047 0.2373 0.2307; 0.6950 0.2511 0.2304; 0.2091 0.6998 0.2192; 0.7928 0.7237 0.2185", "Zn": "0.7516 0.8039 0.7141; 0.2480 0.8159 0.7123; 0.0095 0.3155 0.6877; 0.4910 0.3136 0.6874; 0.5014 0.6900 0.6323; 0.0001 0.6884 0.6312; 0.2513 0.1865 0.6082; 0.7507 0.1874 0.6080; 0.2522 0.8125 0.5515; 0.7509 0.8128 0.5514; 0.0019 0.3131 0.5286; 0.5014 0.3130 0.5283; 0.0015 0.6847 0.4716; 0.5020 0.6847 0.4713; 0.2510 0.1851 0.4486; 0.7523 0.1853 0.4485; 0.2511 0.8119 0.3920; 0.7516 0.8132 0.3917; 0.5004 0.3115 0.3688; 0.0017 0.3099 0.3677; 0.9912 0.6877 0.3125; 0.5095 0.6857 0.3123; 0.7481 0.1859 0.2877; 0.2518 0.1979 0.2859"}}, "notes_on_the_results": {"doubts": ["Some of its molecules are on no cation, and can turn at little cost, so its levels and the vacuum's step are those of just one of many nearly tied arrangements."]}, "run_times": ["a crystal's r²SCAN+rVV10 relaxation in VASP, with steps from PET-MAD (8 atoms): 727 s on 16 vCPUs (AMD EPYC).", "a search of the faces with the learned potential PET-MAD, 7 runs (24 to 72 atoms): 52 to 426 s each on 16 vCPUs (AMD EPYC, Intel Xeon).", "a film's r²SCAN+rVV10 relaxation in VASP, with steps from PET-MAD (24 atoms): 644 s on 16 vCPUs (Intel Xeon).", "a film's r²SCAN+rVV10 relaxation in VASP, with steps from PET-MAD, 4 runs (72 atoms): 941 to 2,856 s each on 32 vCPUs (AMD EPYC).", "relaxations with the learned potential PET-MAD, 3 runs (24 to 72 atoms): 10 to 34 s each on 8 vCPUs (AMD EPYC).", "a film's single points in VASP, in r²SCAN+rVV10, r²SCAN, PBEsol and the LDA, with Bader's charges by critic2 (72 atoms): 2,768 s on 32 vCPUs (Intel Xeon).", "a film's one-shot HSE06 single point in VASP, after one in r²SCAN+rVV10 (72 atoms): 1,984 s on 32 vCPUs (AMD EPYC).", "a crystal's single points in VASP, in r²SCAN+rVV10, r²SCAN, PBEsol and the LDA, with Bader's charges by critic2, 2 runs (8 to 16 atoms): 324 to 472 s each on 16 vCPUs (AMD EPYC, Intel Xeon).", "a crystal's one-shot HSE06 single point in VASP, after one in r²SCAN+rVV10 (16 atoms): 389 s on 32 vCPUs (AMD EPYC).", "a crystal's one-shot HSE06 single point in VASP, after one in r²SCAN+rVV10, 2 runs (8 atoms): 255 to 351 s each on 16 vCPUs (AMD EPYC).", "a crystal's r²SCAN+rVV10 relaxation in VASP, with steps from PET-MAD (4 atoms): 283 s on 8 vCPUs (AMD EPYC).", "a crystal's single points in VASP, in r²SCAN+rVV10, r²SCAN, PBEsol and the LDA, with Bader's charges by critic2, 2 runs (4 to 8 atoms): 258 to 301 s each on 8 vCPUs (AMD EPYC).", "a crystal's one-shot HSE06 single point in VASP, after one in r²SCAN+rVV10 (4 atoms): 370 s on 8 vCPUs (AMD EPYC).", "a film's single points in VASP, in r²SCAN+rVV10, r²SCAN, PBEsol and the LDA, with Bader's charges by critic2 (24 atoms): 976 s on 16 vCPUs (Intel Xeon).", "a film's one-shot HSE06 single point in VASP, after one in r²SCAN+rVV10 (24 atoms): 760 s on 16 vCPUs (Intel Xeon).", "a molecule's r²SCAN+rVV10 relaxation in VASP, and its single points in the other functionals (3 atoms): 457 s on 16 vCPUs (AMD EPYC)."]}